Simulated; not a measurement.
{"formula": "Sc6MgFe2", "space_group": "Immm", "property": "Bader charges", "method": {"name": "r²SCAN, with Bader's analysis of the density", "program": "our DFT code", "known_error": "In our tests on over 100 crystals, our DFT code's and VASP's mean charges of an element differed by 0.01 e in the median, and by about 0.3 e at most, in perchlorates, where our DFT code's match a calculation with all the electrons."}, "notes": ["Sites are numbered by element in the order of the structure's list, and are given only where an element's atoms differ by 0.05 e or more.", "A Bader charge is not an oxidation state: in a salt it's usually smaller, and in an alloy it also counts how the atoms share the space.", "Our own script averages the atoms' charges, and gives any maximum of the density on a bond between two like atoms of a non-metal or metalloid to those atoms.", "Electrons between the atoms, as in an electride, count as an atom's unless the density has a maximum there.", "The remaining notes are on the crystal's structure and ground state.", "r²SCAN puts the magnetic metals Cr, Fe and Co too low in energy beside many of their compounds, so one that has been made can seem unstable, most of all where that element is among its competing phases.", "r²SCAN can give a metal moments that are too large, or that the real one lacks, and can choose the wrong order."], "caution": "The crystal's structure or ground state is in some doubt; see the notes after the results.", "values": {"mean_charges_e": {"Sc": 1.01, "Mg": -1.16, "Fe": -2.44}, "charges_of_unlike_sites_e": {"Sc1": 0.82, "Sc2": 1.04, "Sc3": 1.16, "Mg1": -0.71, "Mg2": -1.6}, "mean_basin_volumes_Å3": {"Sc": 16.7, "Mg": 30.3, "Fe": 30.5}}, "structure": {"cell": {"a": 8.911, "b": 8.928, "c": 9.643}, "sites": [["Sc", "8l", 0, 0.2116, 0.2356], ["Sc", "8m", 0.295, 0, 0.31], ["Sc", "8n", 0.2861, 0.1884, 0], ["Mg", "2a", 0, 0, 0], ["Mg", "2c", 0.5, 0.5, 0], ["Fe", "4g", 0, 0.3719, 0], ["Fe", "4j", 0.5, 0, 0.114]], "relaxed_in": "r²SCAN", "starting_structure": "a calculated one from the Alexandria database"}, "ground_state": {"method": "r²SCAN", "program": "our DFT code", "energy_above_hull_meV_per_atom": 73, "magnetic_order": "ferromagnetic"}, "notes_on_the_results": {"notes": ["The remaining notes are on the crystal's structure and ground state.", "The crystal's relaxation moved far from the starting structure."]}, "run_times": {"this_property": ["Our DFT code, r²SCAN single point with Bader charges (18 atoms, 256 k-points, spin-polarised): 88 s on 16 vCPUs (Intel Xeon)."]}}